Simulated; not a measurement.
{"formula": "SrTeSe2", "space_group": "Pm", "property": "electric field gradients and quadrupole couplings", "method": {"name": "r²SCAN+rVV10", "program": "dft", "known_error": "In our tests on 74 crystals, 83 quadrupole couplings of various elements lay typically 10% from the measured ones, and within 25% four times in five, though small ones can be far off."}, "notes": ["The gradients are for atoms at rest. Vzz is the tensor's principal value of largest size. A coupling is the size of eQVzz/h, for the isotope's tabulated quadrupole moment Q (Stone, IAEA, INDC(NDS)-0833, 2021). A site's number counts its element's sites in the structure's order.", "Spin–orbit coupling is left out, which can move the gradients at and beside Te. In our tests it moved some heavy elements' by next to nothing, and Bi's in Bi₂Se₃ by over half.", "The remaining notes are on the crystal's structure and ground state.", "Without spin–orbit coupling, a narrow gap in r²SCAN+rVV10 of a compound of Sb, Te, Hg or Tl can be too wide as well as too narrow."], "caution": "The crystal's structure or ground state is in some doubt; see the notes after the results.", "structure": {"cell": {"a": 4.335, "b": 7.756, "c": 7.356, "beta": 95.55}, "sites": [["Sr", "1a", 0, 0, 0], ["Sr", "1b", 0.0486, 0.5, 0.321], ["Te", "1a", 0.4079, 0, 0.6142], ["Te", "1b", 0.3525, 0.5, 0.9188], ["Se", "2c", 0.0202, 0.2508, 0.6583], ["Se", "2c", 0.5306, 0.2515, 0.1631]], "relaxed_in": "r²SCAN+rVV10", "starting_structure": "a calculated one from the Alexandria database"}, "values": {"sites": {"Sr1": {"Vzz_1e21_V_per_m2": 3.1, "asymmetry": 0.22, "Vzz_axis": "at 70° to its shortest bond (to Se)", "isotope": "87Sr", "quadrupole_coupling_size_MHz": 22.9, "highest_NQR_line_MHz": 3.8}, "Sr2": {"Vzz_1e21_V_per_m2": -2.57, "asymmetry": 0.74, "Vzz_axis": "along b", "isotope": "87Sr", "quadrupole_coupling_size_MHz": 18.9, "highest_NQR_line_MHz": 3.01}, "Te1": {"Vzz_1e21_V_per_m2": -99.2, "asymmetry": 0.18}, "Te2": {"Vzz_1e21_V_per_m2": -108, "asymmetry": 0.05}, "Se1": {"Vzz_1e21_V_per_m2": 37.1, "asymmetry": 0.59}, "Se2": {"Vzz_1e21_V_per_m2": 33.2, "asymmetry": 0.1}}}, "ground_state": {"method": "r²SCAN+rVV10", "program": "dft", "energy_above_hull_meV_per_atom": 62, "magnetic_order": "none"}, "notes_on_the_results": {"notes": ["The remaining notes are on the crystal's structure and ground state.", "The crystal's relaxation moved far from the starting structure.", "The crystal's relaxation began in space group P1 with 8 atoms in the primitive cell, and ended within 0.03 Å of the higher symmetry of space group Pm."]}, "run_times": {"this_property": ["r²SCAN+rVV10 single point with electric field gradients (8 atoms, 168 k-points): 26 s on 16 vCPUs (Intel Xeon)."]}}